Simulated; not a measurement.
{"formula": "IrZn3", "space_group": "I4/mmm", "property": "Mössbauer parameters", "of": {"nucleus": "193Ir"}, "method": {"name": "r²SCAN", "program": "dft", "known_error": "These runs use's own PAW data, which differ from the ground state's."}, "notes": ["Spin–orbit coupling is left out, which can move the gradients at and beside Ir. In our tests it moved some heavy elements' by next to nothing, and Bi's in Bi₂Se₃ by over half."], "structure": {"cell": {"a": 3.675, "c": 8.043}, "sites": [["Ir", "2a", 0, 0, 0], ["Zn", "2b", 0, 0, 0.5], ["Zn", "4d", 0, 0.5, 0.25]], "relaxed_in": "r²SCAN", "starting_structure": "a calculated one from the Materials Project"}, "values": {"sites": {"Ir": {"isomer_shift_mm_per_s": -0.83, "quadrupole_splitting_mm_per_s": -2.56, "Vzz_1e21_V_per_m2": -16.6, "asymmetry": 0, "Vzz_axis": "along c"}}}, "ground_state": {"method": "r²SCAN", "program": "dft", "energy_above_hull_meV_per_atom": 13, "magnetic_order": "none"}, "notes_on_the_results": {"notes": ["The parameters are for atoms at rest. Velocities are for the γ ray of 73 keV. The splitting has the sign of eQVzz, for the ground level's tabulated quadrupole moment Q of +751 mb (Stone, IAEA, INDC(NDS)-0833, 2021).", "By Löwdin's projections in the DFT code, Ir's d orbitals hold 8.64 electrons, and dxy + dx²−y² − (dxz + dyz)/2 − dz² is +0.04, with z along the axis of Vzz. These counts move charge from anions to cations, so they compare only between sites with like neighbours, and to about 0.03 electron. A positive imbalance makes Vzz more positive, but uneven p orbitals, which aren't counted, often outweigh it.", "The isomer shift is against Ir metal, from the density at the nucleus by a straight line that is fitted to the measured shifts of 7 sites. So few sites make the known error itself unsure, and five of them are complex ions, which we calculated in salts of our own choice."]}, "run_times": {"this_property": ["r²SCAN single point with electric field gradients (4 atoms, 18,000 k-points): 97 s on 4 vCPUs (Intel Xeon).", "r²SCAN single point with electric field gradients on a coarser k-mesh as a check (4 atoms, 7,776 k-points): 14 s on 4 vCPUs (Intel Xeon).", "r²SCAN single point (4 atoms, 3,888 k-points): 18 s on 4 vCPUs (AMD EPYC).", "Together these used 8.6 vCPU-minutes."]}}